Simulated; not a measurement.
{"formula": "Ta4CoAs", "space_group": "P4/mcc", "property": "orbital make-up of the electronic states", "method": {"name": "r²SCAN, with Löwdin's projections of the states", "program": "our DFT code", "known_error": "In our tests on 61 crystals, our DFT code and VASP agreed within 0.05 eV on a centre and 1 point on a share nine times in ten, but another choice of orbitals often changes a share by 10 to 60% of itself, and typically moves a centre by 0.1 eV, or by 0.3 for an early metal's d and 0.7 for a metal's p."}, "notes": ["Our DFT code projects the states on free atoms' orbitals, made orthogonal by Löwdin's method, and our own script averages over energy, so counts and shares are approximate.", "A shell's centre is the mean energy of the middle 80% of its filled states, over all its element's atoms, and its marks are the means around their 10% and 90% points. Its count includes its share of the bonds, so a formally empty shell has one too.", "Energies are from the Fermi level, and states are counted down to −12 eV, or −17 for Ta 5d, As 4s and As 4p. A shell may have gaps between its marks, so its centre is a mean and needn't be a level. Weight in a distant band can pull a mark far out, and the centre too.", "Densities of states are of both spins, and are converged to about 5%, except beside narrow peaks and in dips. Those at the Fermi level are averaged over about 0.1 eV, so beside a steep edge they take in its tail.", "The rest of the states lies in shells that aren't named, such as most elements' outer s, or in no orbital, as between the atoms. Most metals' empty p shells aren't projected on, so their neighbours' counts and shares take in part of that weight.", "These states are calculated without spin–orbit coupling, which would split Ta 5d.", "The remaining notes are on the crystal's structure and ground state.", "r²SCAN puts the magnetic metals Cr, Fe and Co too low in energy beside many of their compounds, so one that has been made can seem unstable, most of all where that element is among its competing phases."], "values": {"filled_shells": {"Ta 5d": {"electrons_per_atom": 4.1, "centre_eV": -2.44, "lower_mark_eV": -5.2, "upper_mark_eV": -0.6}, "Co 3d": {"electrons_per_atom": 7.8, "centre_eV": -2.5, "lower_mark_eV": -3.9, "upper_mark_eV": -0.9}, "As 4s": {"electrons_per_atom": 1.5, "centre_eV": -12.86, "lower_mark_eV": -15.2, "upper_mark_eV": -5.8}, "As 4p": {"electrons_per_atom": 3.5, "centre_eV": -5.52, "lower_mark_eV": -9.2, "upper_mark_eV": -2.5}}, "states_at_the_fermi_level_per_eV_per_atom": 0.39, "mean_states_per_eV_per_atom_in_ranges_from_the_fermi_level": {"−1.5 to 0 eV": 0.9, "−0.3 to 0 eV": 0.58, "0 to 0.3 eV": 0.43, "0 to 1.5 eV": 0.63}, "shares_at_the_fermi_level_percent": {"Ta 5d": 75, "Co 3d": 16, "As 4p": 1, "As 4s": 1, "the rest": 7}, "states_at_the_fermi_level_per_eV_per_atom_of_its_element": {"Ta 5d": 0.43, "Co 3d": 0.37, "As 4s": 0.013, "As 4p": 0.028}}, "structure": {"cell": {"a": 6.194, "c": 5.041}, "sites": [["Ta", "8m", 0.1472, 0.3277, 0], ["Co", "2a", 0, 0, 0.25], ["As", "2c", 0.5, 0.5, 0.25]], "relaxed_in": "r²SCAN", "starting_structure": "a calculated one from the Alexandria database"}, "ground_state": {"method": "r²SCAN", "program": "our DFT code", "energy_above_hull_meV_per_atom": 74, "magnetic_order": "none"}, "notes_on_the_results": {"notes": ["Within 1.5 eV of the Fermi level the density of states, per eV and atom and averaged over about 0.1 eV, is highest (1.35) at −1.25 eV. Within 1.5 eV of the Fermi level it is lowest (0.34) at +0.05 eV.", "The remaining notes are on the crystal's structure and ground state.", "The crystal lies 74 meV per atom above another structure of this formula, one built by analogy with a form of Ta₄CoSi, in space group I422."]}, "run_times": {"this_property": ["Our DFT code, r²SCAN single point with density of states (12 atoms, 252 k-points, 1,573-point k-mesh for the density of states): 21 s on 16 vCPUs (AMD EPYC)."]}}